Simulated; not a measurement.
{"formula": "HgSnBrCl", "space_group": "Pm", "property": "refractive index and optical absorption", "method": {"name": "r²SCAN+rVV10 by independent particles, moved to HSE06's gap, without excitons, local fields, phonons or spin–orbit coupling", "program": "dft", "known_error": "In our tests on 54 crystals with direct gaps over 1.2 eV, it missed the refractive index measured below the gap by 3% on average, while Abbe numbers were about a quarter too high, and absorption near the edge was often only half the measured."}, "notes": ["If p, d or f levels of Hg form a band edge, spin–orbit coupling mixes them, which can shrink the spread between polarisations.", "The onsets share the error of HSE06's gap. In our tests on 150 semiconductors to which it gave 1 to 4 eV, HSE06 missed the measured gap by 0.3 eV on average, and was up to about 1 eV too narrow in ionic ones.", "Coordinates of k are in the reciprocal axes of the conventional cell.", "The remaining notes are on the crystal's structure and ground state.", "The gap of a halide in r²SCAN+rVV10 is typically 25 to 35% too narrow, by our tests.", "With spin–orbit coupling a gap in r²SCAN+rVV10 is usually too narrow, so it needn't be nearer the real one than the gap without."], "caution": "Some of these results are doubtful; see the notes after them.", "values": {"refractive_index_at_long_wavelengths": 2.64, "electronic_permittivity": 6.95, "refractive_index_at_589_nm": 3.17, "refractive_index_at_589_nm_by_polarisation": {"at 30° from c": 2.72, "at 54° from a": 3.01, "along b": 3.71}, "birefringence_at_long_wavelengths": 0.439, "birefringence_at_589_nm": 0.989, "abbe_number": null, "onset_of_direct_absorption_at_1_per_μm_eV": 2.03, "onset_above_band_gap_eV": 0.41, "onset_of_direct_absorption_at_10_per_μm_eV": 2.42, "direct_absorption_at_589_nm_per_μm": 2.1, "efficiency_of_an_ideal_solar_cell_0.5_μm_thick_by_direct_absorption_percent": 16.4}, "structure": {"cell": {"a": 5.325, "b": 4.152, "c": 6.079, "beta": 114.01}, "sites": [["Hg", "1a", 0, 0, 0], ["Sn", "1b", 0.419, 0.5, 0.2686], ["Br", "1b", 0.5056, 0.5, 0.8581], ["Cl", "1a", 0.7879, 0, 0.4387]], "relaxed_in": "r²SCAN+rVV10", "starting_structure": "a calculated one from the Alexandria database"}, "ground_state": {"method": "r²SCAN+rVV10", "program": "dft", "energy_above_hull_meV_per_atom": 118, "magnetic_order": "none"}, "notes_on_the_results": {"notes": ["Every transition is moved up by 0.29 eV, which makes the least direct gap 2.01 eV, as in HSE06. The band gap in HSE06 is 1.62 eV, and without phonons nothing is absorbed between the two.", "The transition across r²SCAN+rVV10's least direct gap, at a point near k = (0, 0.26, 0.5), is allowed: its Kane energy 2|p|²/m is 2.05 eV, as a mean over polarisations.", "Some polarisation reaches 1 per μm at 2.01 eV, and at 2.30 eV all of them do, a spread of 0.29 eV. The first polarisation lies along b and the last at 44° from a, 90° apart.", "Up to 9 eV, the mean ε₂, smoothed by 0.1 eV, has peaks of 9.1 at 3.2 eV and 9.9 at 4.2 eV.", "Light of 589 nm lies above the direct gap, so the index there is the real part of a complex one, which we haven't tested and which can change fast with the wavelength. The mean index rises by 0.3855 from 656 to 486 nm, for an Abbe number of 5.6, which doesn't count, since the crystal absorbs at or near those wavelengths.", "Sunlight (AM1.5G) offers 24.8 mA/cm² above the band gap of 1.62 eV, of which a film 500 nm thick on a mirror, with no reflection at its front, absorbs 13.6 by direct transitions. With only the radiative loss of a perfect absorber with that gap, a film's efficiency would be 16.4%. With so indirect a gap a real film also absorbs with a phonon's help, as silicon does, and could be far more efficient.", "Spin–orbit coupling, which is left out, narrows the least direct gap by 0.13 eV, and may move the onsets by as much."]}, "run_times": {"this_property": ["HSE06 single point with band energies (4 atoms, 150 k-points, bands at 11 k-points): 19 s on 16 vCPUs (Intel Xeon).", "r²SCAN+rVV10 single point with independent-particle optics (4 atoms, 144 k-points, 72-point k-mesh for the optics, 47 bands, k·p interpolation between the k-points): 62 s on 4 vCPUs (Intel Xeon).", "r²SCAN+rVV10 single point with independent-particle optics (4 atoms, 144 k-points, 1 k-point for the optics, 9 empty bands): 41 s on 4 vCPUs (Intel Xeon).", "Together these used 12 vCPU-minutes."]}}